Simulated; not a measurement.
{"material": "Eu on 6H-SiC(0001)", "family": "contacts to silicon carbide", "design": {"semiconductor": "6H-SiC", "face": "(0001)", "contact": "Eu"}, "name": "Eu on 6H-SiC(0001)", "semiconductor": "6H-SiC", "semiconductor_face": "(0001)", "contact": "Eu", "contact_structure": "bcc", "contact_space_group": "Im-3m", "spin": "collinear, started from parallel moments", "terminating_element": null, "segregated_element": null, "method": "Periodic cells of alternating semiconductor and contact, each with two interfaces and its own orientation of the contact, which takes the strain. The learned potential PET-MAD chose each cell's endings and arrangement. Our DFT code then relaxed all but the semiconductor's middle in r²SCAN (PAW, 480 eV). A barrier joins r²SCAN's Fermi level to the bulk's HSE06 band edges through the electrostatic potential in that middle, with spin–orbit coupling in the valence edge. It is the named face's, and the interface energy is the mean of that face's and the opposite one's. The interface energy is against the bulk semiconductor and the strained contact, whose strain energy is r²SCAN's, at the chemical potentials given, which are in the middle of any range that is left free, and against the pure element for any added atoms. What any stress in that crystal adds to their difference is taken out. The comparison with measurements doesn't test that strain energy. The interface energy with no reservoir has each cell at the potentials that favour it least, of those that the two crystals allow. A relaxation has settled once its forces are under 0.12 eV/Å and the next step promises under 0.03 eV, or once they are under 0.35 eV/Å and two steps have gained under 0.03 eV.", "check_against_measurements": {"summary": "This method failed its comparison with measurements on such contacts. Against 8 published barriers of cleanly laid or reacted contacts on bare 6H-SiC, it was 0.39 eV off (root mean square), and 0.18 eV too high on average. Seven more, on oxygen-covered 3C-SiC, were 0.71 eV too low. Over all 15, the difference between two contacts was 0.51 eV off, which is worse than the 0.41 eV of predicting none, and had the right sign in only 12 of 23 pairs that differ by 0.2 eV or more. Most compounds, and interface energies, are unchecked. The calculated gaps are 0.11 to 0.14 eV under the measured ones in Hara's thesis (Kyoto University). So these values are this method's, and aren't known to be a real contact's.", "properties": {}}, "notes": ["on this polar face the barrier is rough, as the potential's slope in the semiconductor's middle is followed in a straight line to the face", "every interface is clean and at 0 K; the search lets the outer 3 to 4 Å of each crystal mix, which for a reactive metal can take up most or all of the contact, as that may be only 11 Å thick", "the search is short and can miss the lowest arrangement, and the barriers have no image lowering or band bending", "the k-mesh is shifted to leave out the zone's centre, so states at a band's very edge aren't sampled; a negative barrier means that the Fermi level lies in the band, and its size is rough", "VASP supplied the band edges' small steps from the k-mesh to the true extrema, and the spin–orbit shift", "the learned potential was given Sr in place of Eu", "the search could add or remove outer atoms, so the element that meets the contact needn't be the one that usually ends this face"], "caution": "Some of these results are doubtful; see the notes after them.", "electron_barrier_eV": 0.64, "hole_barrier_eV": 2.26, "hse06_band_gap_eV": 2.91, "interface_energy_J_per_m2": 0.87, "interface_energy_with_no_reservoir_J_per_m2": 0.91, "values_are": "means over the cells", "cells_without_a_result": 0, "barrier_standard_error_eV": 0.27, "barrier_standard_error_is": "from the 0.27 eV by which such a contact's cells usually scatter", "chemical_potentials_against_the_elements_eV": {"Si": -0.36, "C": -0.36, "Eu": 0.0}, "cells": [{"contact_face": "(110)", "contact_strains_percent": [-2.2, -4.2], "area_angstrom2": 65.6, "formula": "C72Eu25Si73", "electron_barrier_eV": 0.64, "hole_barrier_eV": 2.26, "interface_energy_J_per_m2": 0.87, "rough_electron_barrier_at_the_opposite_face_eV": 2.09, "k_mesh": [4, 4, 1], "largest_force_eV_per_angstrom": 0.105, "relaxation_settled": true, "thickest_mixed_layer_angstrom": 2.8, "contact_atoms": 25, "contact_atoms_over_3.6_angstrom_from_the_semiconductors": 12, "structure_from_the_learned_potential": {"lattice_angstrom": [[-6.153, 0.0, 0.0], [3.077, -10.658, 0.0], [3.219, -1.743, 40.182]], "species": ["Eu", "Eu", "Eu", "Eu", "Eu", "C", "C", "C", "C", "C", "C", "C", "C", "Si", "Si", "Si", "Si", "Si", "Si", "Si", "Si", "C", "C", "C", "C", "C", "C", "C", "C", "Si", "Si", "Si", "Si", "Si", "Si", "Si", "Si", "C", "C", "C", "C", "C", "C", "C", "C", "Si", "Si", "Si", "Si", "Si", "Si", "Si", "Si", "C", "C", "C", "C", "C", "C", "C", "C", "Si", "Si", "Si", "Si", "Si", "Si", "Si", "Si", "C", "C", "C", "C", "C", "C", "C", "C", "Si", "Si", "Si", "Si", "Si", "Si", "Si", "Si", "C", "C", "C", "C", "C", "C", "C", "C", "Si", "Si", "Si", "Si", "Si", "Si", "Si", "Si", "C", "C", "C", "C", "C", "C", "C", "C", "Si", "Si", "Si", "Si", "Si", "Si", "Si", "Si", "C", "C", "C", "C", "C", "C", "C", "C", "Si", "Si", "Si", "Si", "Si", "Si", "Si", "Si", "Si", "C", "C", "C", "C", "C", "C", "C", "C", "Si", "Si", "Si", "Si", "Si", "Si", "Si", "Eu", "Eu", "Eu", "Eu", "Eu", "Si", "Eu", "Eu", "Eu", "Eu", "Eu", "Eu", "Eu", "Eu", "Eu", "Eu", "Eu", "Eu", "Eu", "Eu", "Eu"], "cartesian_positions_angstrom": [[-0.02, -0.862, -12.548], [-3.117, -7.901, -12.62], [-3.095, -3.489, -12.557], [-0.017, -10.142, -12.451], [-0.02, -5.42, -12.327], [-3.079, -1.769, -10.456], [1.565, -9.77, -10.465], [-1.57, -9.771, -10.459], [-4.608, -4.439, -10.421], [-1.552, -4.438, -10.419], [-0.0, -7.101, -10.41], [-3.078, -7.108, -10.294], [-0.003, -1.791, -10.3], [-0.003, -3.553, -9.816], [-4.612, -0.898, -9.809], [-0.002, -8.853, -9.829], [-1.548, -0.898, -9.808], [1.552, -6.214, -9.801], [-1.556, -6.215, -9.8], [-3.079, -8.898, -9.774], [-3.079, -3.559, -9.758], [-0.002, -8.888, -7.888], [-4.609, -0.884, -7.867], [-1.548, -0.883, -7.867], [-0.001, -3.562, -7.86], [-3.079, -3.548, -7.851], [-1.532, -6.214, -7.853], [1.53, -6.213, -7.854], [-3.079, -8.893, -7.852], [-1.533, -2.663, -7.253], [-1.538, -7.994, -7.258], [-4.624, -2.663, -7.252], [1.534, -7.993, -7.258], [-0.002, -0.008, -7.252], [-0.002, -10.656, -7.254], [-3.078, -5.335, -7.249], [-0.001, -5.328, -7.243], [-1.538, -7.996, -5.345], [-3.078, -5.33, -5.34], [-4.616, -2.663, -5.341], [1.535, -7.995, -5.345], [-0.002, -5.328, -5.333], [-1.54, -2.664, -5.342], [-3.078, 0.001, -5.343], [-0.002, -0.003, -5.342], [-3.078, -8.882, -4.734], [1.537, -6.218, -4.73], [-0.001, -3.552, -4.729], [-0.001, -8.883, -4.73], [-1.539, -6.218, -4.73], [-3.078, -3.553, -4.731], [-4.616, -0.888, -4.73], [-1.54, -0.888, -4.73], [-3.077, -8.882, -2.831], [1.538, -6.217, -2.831], [0.0, -3.553, -2.831], [0.0, -8.882, -2.831], [-1.538, -6.217, -2.831], [-3.077, -3.553, -2.831], [-4.615, -0.888, -2.831], [-1.538, -0.888, -2.831], [1.538, -9.77, -2.204], [0.0, -7.105, -2.204], [-1.538, -4.441, -2.204], [-1.538, -9.77, -2.204], [-3.077, -7.105, -2.204], [-4.615, -4.441, -2.204], [0.0, -1.776, -2.204], [-3.077, -1.776, -2.204], [1.538, -9.77, -0.317], [0.0, -7.105, -0.317], [-1.538, -4.441, -0.317], [-1.538, -9.77, -0.317], [-3.077, -7.105, -0.317], [-4.615, -4.441, -0.317], [0.0, -1.776, -0.317], [-3.077, -1.776, -0.317], [-1.538, -7.993, 0.314], [-3.077, -5.329, 0.314], [-4.615, -2.664, 0.314], [1.538, -7.993, 0.314], [0.0, -5.329, 0.314], [-1.538, -2.664, 0.314], [-3.077, 0.0, 0.314], [0.0, 0.0, 0.314], [-1.538, -7.993, 2.206], [-3.077, -5.329, 2.206], [-4.615, -2.664, 2.206], [1.538, -7.993, 2.206], [0.0, -5.329, 2.206], [-1.538, -2.664, 2.206], [-3.077, 0.0, 2.206], [0.0, 0.0, 2.206], [1.538, -9.77, 2.831], [0.0, -7.105, 2.831], [-1.538, -4.441, 2.831], [-1.538, -9.77, 2.831], [-3.077, -7.105, 2.831], [-4.615, -4.441, 2.831], [0.0, -1.776, 2.831], [-3.077, -1.776, 2.831], [1.533, -9.769, 4.738], [0.0, -7.107, 4.746], [-1.537, -4.435, 4.725], [-1.531, -9.768, 4.738], [-3.077, -7.1, 4.726], [-4.615, -4.435, 4.725], [0.0, -1.779, 4.718], [-3.077, -1.777, 4.725], [-3.076, -8.881, 5.322], [1.54, -6.2, 5.344], [0.0, -3.554, 5.356], [0.001, -8.879, 5.356], [-1.541, -6.201, 5.344], [-3.076, -3.552, 5.355], [-4.62, -0.9, 5.334], [-1.533, -0.9, 5.334], [-3.077, -8.896, 7.209], [-4.635, -0.905, 7.221], [-1.52, -0.907, 7.221], [1.543, -6.187, 7.238], [-1.542, -6.187, 7.24], [-3.077, -3.549, 7.251], [-0.0, -3.556, 7.254], [-0.002, -8.878, 7.36], [-3.078, -0.115, 7.804], [1.621, -7.932, 7.813], [-1.623, -7.931, 7.815], [-1.539, -2.676, 7.887], [-4.616, -2.675, 7.886], [-0.001, -0.015, 7.884], [-3.077, -5.307, 7.904], [0.001, -5.313, 7.905], [-0.0, -8.884, 9.471], [-3.082, -0.02, 9.709], [1.565, -7.989, 9.729], [-1.567, -7.99, 9.735], [-4.599, -2.652, 9.778], [-1.565, -2.652, 9.781], [-0.005, -0.013, 9.781], [-3.076, -5.363, 9.809], [0.001, -5.311, 9.816], [-3.083, -3.582, 10.46], [-0.004, -3.485, 10.414], [-4.608, -0.886, 10.473], [-1.557, -0.884, 10.47], [-3.081, -8.92, 10.48], [1.526, -6.226, 10.49], [-1.52, -6.225, 10.492], [-0.008, -8.949, 12.297], [0.031, -4.84, 13.154], [-0.003, -0.315, 13.298], [-3.076, -2.299, 13.475], [-3.02, -6.931, 13.413], [-0.535, -10.059, 15.028], [-2.963, -5.128, 17.098], [0.084, -7.394, 16.556], [-2.958, -9.457, 16.963], [-2.942, -0.984, 17.491], [0.154, -2.974, 16.735], [-2.964, -7.334, 20.586], [0.113, -9.403, 20.63], [0.115, -0.942, 20.518], [-2.964, -3.131, 20.747], [0.113, -5.185, 20.245], [-2.969, -9.451, 24.116], [-2.968, -0.903, 23.993], [0.11, -3.055, 23.93], [-2.965, -5.181, 24.17], [0.11, -7.264, 23.88]]}, "structure_relaxed_in_r2scan": {"lattice_angstrom": [[-6.153, 0.0, 0.0], [3.077, -10.658, 0.0], [3.267, -1.888, 38.806]], "species": ["Eu", "Eu", "Eu", "Eu", "Eu", "C", "C", "C", "C", "C", "C", "C", "C", "Si", "Si", "Si", "Si", "Si", "Si", "Si", "Si", "C", "C", "C", "C", "C", "C", "C", "C", "Si", "Si", "Si", "Si", "Si", "Si", "Si", "Si", "C", "C", "C", "C", "C", "C", "C", "C", "Si", "Si", "Si", "Si", "Si", "Si", "Si", "Si", "C", "C", "C", "C", "C", "C", "C", "C", "Si", "Si", "Si", "Si", "Si", "Si", "Si", "Si", "C", "C", "C", "C", "C", "C", "C", "C", "Si", "Si", "Si", "Si", "Si", "Si", "Si", "Si", "C", "C", "C", "C", "C", "C", "C", "C", "Si", "Si", "Si", "Si", "Si", "Si", "Si", "Si", "C", "C", "C", "C", "C", "C", "C", "C", "Si", "Si", "Si", "Si", "Si", "Si", "Si", "Si", "C", "C", "C", "C", "C", "C", "C", "C", "Si", "Si", "Si", "Si", "Si", "Si", "Si", "Si", "Si", "C", "C", "C", "C", "C", "C", "C", "C", "Si", "Si", "Si", "Si", "Si", "Si", "Si", "Eu", "Eu", "Eu", "Eu", "Eu", "Si", "Eu", "Eu", "Eu", "Eu", "Eu", "Eu", "Eu", "Eu", "Eu", "Eu", "Eu", "Eu", "Eu", "Eu", "Eu"], "cartesian_positions_angstrom": [[-0.016, -0.561, -12.329], [-3.36, -7.791, -12.557], [-3.123, -3.463, -12.481], [-0.03, -10.342, -12.285], [-0.054, -5.379, -12.162], [-3.077, -1.776, -10.441], [1.57, -9.772, -10.47], [-1.565, -9.781, -10.449], [-4.599, -4.442, -10.434], [-1.56, -4.439, -10.425], [0.019, -7.094, -10.43], [-3.064, -7.124, -10.304], [0.001, -1.792, -10.327], [-0.001, -3.54, -9.795], [-4.603, -0.917, -9.765], [0.005, -8.838, -9.818], [-1.55, -0.914, -9.771], [1.574, -6.219, -9.773], [-1.559, -6.226, -9.776], [-3.067, -8.9, -9.753], [-3.077, -3.558, -9.728], [0.003, -8.887, -7.901], [-4.61, -0.885, -7.863], [-1.541, -0.882, -7.867], [0.002, -3.562, -7.873], [-3.077, -3.548, -7.853], [-1.526, -6.213, -7.866], [1.538, -6.212, -7.863], [-3.076, -8.892, -7.86], [-1.53, -2.663, -7.246], [-1.534, -7.993, -7.255], [-4.622, -2.664, -7.243], [1.538, -7.992, -7.255], [0.001, -0.001, -7.242], [0.001, -10.652, -7.248], [-3.072, -5.333, -7.242], [0.004, -5.328, -7.24], [-1.535, -7.993, -5.35], [-3.074, -5.328, -5.342], [-4.616, -2.662, -5.343], [1.537, -7.993, -5.35], [0.002, -5.325, -5.339], [-1.536, -2.661, -5.345], [-3.076, 0.005, -5.346], [0.0, -0.0, -5.342], [-3.076, -8.881, -4.729], [1.538, -6.217, -4.726], [0.001, -3.552, -4.723], [0.001, -8.879, -4.726], [-1.534, -6.217, -4.725], [-3.076, -3.551, -4.727], [-4.614, -0.887, -4.726], [-1.538, -0.886, -4.726], [-3.077, -8.882, -2.831], [1.538, -6.217, -2.831], [0.0, -3.553, -2.831], [0.0, -8.882, -2.831], [-1.538, -6.217, -2.831], [-3.077, -3.553, -2.831], [-4.615, -0.888, -2.831], [-1.538, -0.888, -2.831], [1.538, -9.77, -2.204], [0.0, -7.105, -2.204], [-1.538, -4.441, -2.204], [-1.538, -9.77, -2.204], [-3.077, -7.105, -2.204], [-4.615, -4.441, -2.204], [0.0, -1.776, -2.204], [-3.077, -1.776, -2.204], [1.538, -9.77, -0.317], [0.0, -7.105, -0.317], [-1.538, -4.441, -0.317], [-1.538, -9.77, -0.317], [-3.077, -7.105, -0.317], [-4.615, -4.441, -0.317], [0.0, -1.776, -0.317], [-3.077, -1.776, -0.317], [-1.538, -7.993, 0.314], [-3.077, -5.329, 0.314], [-4.615, -2.664, 0.314], [1.538, -7.993, 0.314], [0.0, -5.329, 0.314], [-1.538, -2.664, 0.314], [-3.077, 0.0, 0.314], [0.0, 0.0, 0.314], [-1.538, -7.993, 2.206], [-3.077, -5.329, 2.206], [-4.615, -2.664, 2.206], [1.538, -7.993, 2.206], [0.0, -5.329, 2.206], [-1.538, -2.664, 2.206], [-3.077, 0.0, 2.206], [0.0, 0.0, 2.206], [1.538, -9.77, 2.831], [0.0, -7.105, 2.831], [-1.538, -4.441, 2.831], [-1.538, -9.77, 2.831], [-3.077, -7.105, 2.831], [-4.615, -4.441, 2.831], [0.0, -1.776, 2.831], [-3.077, -1.776, 2.831], [1.534, -9.768, 4.734], [0.001, -7.106, 4.738], [-1.537, -4.434, 4.726], [-1.533, -9.768, 4.734], [-3.076, -7.101, 4.73], [-4.616, -4.434, 4.726], [0.001, -1.776, 4.721], [-3.076, -1.776, 4.725], [-3.076, -8.88, 5.335], [1.538, -6.2, 5.352], [0.0, -3.549, 5.367], [0.001, -8.877, 5.355], [-1.536, -6.2, 5.352], [-3.076, -3.55, 5.362], [-4.618, -0.895, 5.347], [-1.533, -0.895, 5.347], [-3.075, -8.893, 7.219], [-4.628, -0.898, 7.232], [-1.522, -0.898, 7.231], [1.537, -6.188, 7.244], [-1.533, -6.188, 7.244], [-3.076, -3.55, 7.252], [0.001, -3.549, 7.265], [0.003, -8.875, 7.329], [-3.075, -0.096, 7.837], [1.617, -7.935, 7.834], [-1.611, -7.936, 7.834], [-1.544, -2.667, 7.91], [-4.607, -2.667, 7.91], [0.002, -0.013, 7.91], [-3.074, -5.312, 7.907], [0.002, -5.304, 7.936], [0.004, -8.875, 9.519], [-3.076, -0.004, 9.73], [1.567, -7.984, 9.742], [-1.56, -7.984, 9.743], [-4.581, -2.639, 9.795], [-1.572, -2.638, 9.794], [0.001, -0.01, 9.802], [-3.073, -5.367, 9.786], [0.004, -5.293, 9.85], [-3.075, -3.612, 10.518], [-0.001, -3.441, 10.432], [-4.594, -0.872, 10.518], [-1.557, -0.87, 10.518], [-3.073, -8.917, 10.505], [1.539, -6.225, 10.498], [-1.53, -6.224, 10.495], [0.01, -9.005, 12.257], [0.011, -4.98, 12.845], [0.02, -0.166, 13.229], [-3.053, -2.186, 13.282], [-3.055, -6.786, 13.255], [-0.388, -10.147, 15.047], [-3.026, -5.305, 16.905], [0.034, -7.236, 15.835], [-3.074, -9.492, 16.68], [-2.964, -1.408, 17.265], [0.117, -3.056, 16.14], [-3.055, -7.352, 20.301], [0.002, -9.179, 19.32], [0.031, -0.94, 19.937], [-3.039, -3.433, 20.324], [0.037, -5.208, 19.376], [-3.057, -9.468, 23.488], [-3.048, -0.785, 22.779], [0.062, -3.174, 22.941], [-3.01, -5.223, 23.594], [0.048, -7.265, 22.799]]}}], "notes_on_the_results": {"notes": ["a thin film of so reactive a metal may not keep the strain whose energy is taken out of the interface energy, and that strain energy is worth about 0.03 J/m², or 3% of the interface energy", "in its cell the two crystals have mixed, so the interface isn't abrupt: the barrier there is that of the mixed layer found, and not of the contact's own crystal and face, and the interface energy includes the heat of that reaction, as far as this thin cell and short search let it go", "the learned potential has this contact's own cell up to 8% from r²SCAN's, so its choice of cells is less sure", "the learned potential has no spin; in r²SCAN the moments were started parallel, and some may have turned over; no other start was tried, though another order may lie lower, and the real crystal may be antiferromagnetic or nonmagnetic"]}, "run_times": ["structure search with the learned potential PET-MAD (170 atoms): 554 s on 16 vCPUs (Intel Xeon).", "r²SCAN relaxation in our DFT code (170 atoms): 2,658 s on 16 vCPUs (Intel Xeon).", "r²SCAN single point in our DFT code (170 atoms): 8,023 s on 16 vCPUs (AMD EPYC).", "r²SCAN relaxation of the bulk contact, strained and unstrained, in our DFT code (1 atoms): 23 s on 4 vCPUs (AMD EPYC)."]}